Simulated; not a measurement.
{"formula": "YPd2Pt3", "space_group": "P6/mmm", "property": "orbital make-up of the electronic states", "method": {"name": "r²SCAN, with Löwdin's projections of the states", "program": "our DFT code", "known_error": "In our tests on 61 crystals, our DFT code and VASP agreed within 0.05 eV on a centre and 1 point on a share nine times in ten, but another choice of orbitals often changes a share by 10 to 60% of itself, and typically moves a centre by 0.1 eV, or by 0.3 for an early metal's d and 0.7 for a metal's p."}, "notes": ["Our DFT code projects the states on free atoms' orbitals, made orthogonal by Löwdin's method, and our own script averages over energy, so counts and shares are approximate.", "A shell's centre is the mean energy of the middle 80% of its filled states, over all its element's atoms, and its marks are the means around their 10% and 90% points. Its count includes its share of the bonds, so a formally empty shell has one too.", "Energies are from the Fermi level, and states are counted down to −12 eV, or −17 for Y 4d. A shell may have gaps between its marks, so its centre is a mean and needn't be a level. Weight in a distant band can pull a mark far out, and the centre too.", "Densities of states are of both spins, and are converged to about 5%, except beside narrow peaks and in dips. Those at the Fermi level are averaged over about 0.1 eV, so beside a steep edge they take in its tail.", "The rest of the states lies in shells that aren't named, such as most elements' outer s, or in no orbital, as between the atoms. Most metals' empty p shells aren't projected on, so their neighbours' counts and shares take in part of that weight.", "The d shell of Y is wide enough to take in part of the neighbours' states, so its weight in the filled states and at the Fermi level can be too high.", "These states are calculated without spin–orbit coupling, which would split Pt 5d."], "structure": {"cell": {"a": 5.279, "c": 4.447}, "sites": [["Y", "1a", 0, 0, 0], ["Pd", "2c", "1/3", "2/3", 0], ["Pt", "3g", 0.5, 0, 0.5]], "relaxed_in": "r²SCAN", "starting_structure": "a calculated one from the Alexandria database"}, "values": {"filled_shells": {"Y 4d": {"electrons_per_atom": 1.8, "centre_eV": -3.1, "lower_mark_eV": -5.6, "upper_mark_eV": -0.9}, "Pd 4d": {"electrons_per_atom": 9.3, "centre_eV": -3.08, "lower_mark_eV": -5.3, "upper_mark_eV": -1.2}, "Pt 5d": {"electrons_per_atom": 9.0, "centre_eV": -3.4, "lower_mark_eV": -5.7, "upper_mark_eV": -1.0}}, "states_at_the_fermi_level_per_eV_per_atom": 0.76, "mean_states_per_eV_per_atom_in_ranges_from_the_fermi_level": {"−1.5 to 0 eV": 0.93, "−0.3 to 0 eV": 0.66, "0 to 0.3 eV": 0.71, "0 to 1.5 eV": 0.47}, "shares_at_the_fermi_level_percent": {"Pt 5d": 55, "Pd 4d": 28, "Y 4d": 5, "the rest": 12}, "states_at_the_fermi_level_per_eV_per_atom_of_its_element": {"Y 4d": 0.21, "Pd 4d": 0.63, "Pt 5d": 0.84}}, "ground_state": {"method": "r²SCAN", "program": "our DFT code", "energy_above_hull_meV_per_atom": 37, "magnetic_order": "none"}, "notes_on_the_results": {"notes": ["Within 1.5 eV of the Fermi level the density of states, per eV and atom and averaged over about 0.1 eV, is highest (2.12) at the lower end of that range. Within 1.5 eV of the Fermi level it is lowest (0.33) at +0.90 eV."]}, "run_times": {"this_property": ["Our DFT code, r²SCAN single point with density of states (6 atoms, 8×8×8 k-mesh, 15×15×15 k-mesh for the density of states): 32 s on 4 vCPUs (AMD EPYC)."]}}